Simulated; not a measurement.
{"formula": "CrMoSiO6", "space_group": "P4_2nm", "property": "altermagnetism and spin splitting", "method": {"name": "r²SCAN+U (U = 1 eV on Cr and 2.7 eV on Mo)", "program": "dft", "known_error": "Its classing of a given order agreed with a second analysis for all 137 antiferromagnets in our tests, and r²SCAN overstated the largest splitting by 40% in the one metal that we set against photoemission (Yang et al., arXiv:2405.12575)."}, "notes": ["In the calculated order, spins are opposed in all of the Cr–Mo pairs at 2.88 Å and in none at 3.47 Å. The real crystal's pattern can be another.", "The remaining notes are on the crystal's structure and ground state.", "The gap in r²SCAN+U may be too narrow, but a U on Mo or W can also open a gap in a crystal that is really a metal.", "r²SCAN+U can choose the wrong magnetic order, or give one to a crystal that really has none."], "values": {"is_altermagnet": true, "largest_spin_moment_within_a_sphere_μB": 2.37, "wave_type": "d", "mean_splitting_in_the_top_1_eV_of_filled_states_eV": 0.046, "mean_splitting_in_the_bottom_1_eV_of_empty_states_eV": 0.044, "largest_splitting_in_those_filled_states_eV": 0.316, "is_clearly_below_other_sorts_of_order": true, "best_other_order_less_best_altermagnet_meV_per_magnetic_atom": 9.5}, "structure": {"cell": {"a": 4.44, "c": 8.721}, "sites": [["Cr", "2a", 0, 0, 0], ["Mo", "2a", 0, 0, 0.3297], ["Si", "2a", 0, 0, 0.6632], ["O", "4c", 0.1881, 0.1881, 0.5087], ["O", "4c", 0.1908, 0.1908, 0.816], ["O", "4c", 0.2159, 0.2159, 0.1623]], "relaxed_in": "r²SCAN+U (U = 1 eV on Cr and 2.7 eV on Mo)", "starting_structure": "a calculated one from the Alexandria database"}, "ground_state": {"method": "r²SCAN+U", "program": "dft", "energy_above_hull_meV_per_atom": 70, "magnetic_order": "antiferromagnetic"}, "notes_on_the_results": {"notes": ["It is an altermagnet, of d-wave type. No translation or inversion takes one spin's atoms to the other's, but a fourfold screw rotation does. So the two spins' bands are split, with a sign that changes across two surfaces through Γ. Of the orders that were searched, the best that isn't an altermagnet lies 10 meV per Cr or Mo atom higher. That compares the best order of each sort on the structure and k-points of the search's rougher runs, and so leaves out what each gains by relaxing. An order that alternates from cell to cell is no altermagnet. For each of the 5 distinct ways to double the cell, the one that is most like this order was also run, with no atom moved from this order's own relaxed structure. The lowest of those, which alternates across the (111) planes, lies 9.5 meV per Cr or Mo atom higher. The energy that is given for the best other order counts the lowest of the doubled cells too.", "The splittings leave out spin–orbit coupling, and are between each band and the same band of the other spin at its k-point. A mean splitting is over a mesh of 1,009 k-points that is skewed to keep off the planes where symmetry allows no splitting. The largest splitting found in the top 1 eV of the filled states is 0.32 eV, between −0.63 and −0.31 eV from the valence top, at a point near k = (0.31, 0.3, 0.02). Bands are paired in order of energy, which understates a splitting where they cross. Here k is in the reciprocal axes of the conventional cell."]}, "run_times": {"this_property": ["r²SCAN+U single point with band energies (18 atoms, 216 k-points, bands at 504 k-points, spin-polarised): 77 s on 16 vCPUs (AMD EPYC).", "r²SCAN+U single point (18 atoms, 128 k-points, spin-polarised): 35 s on 4 vCPUs (AMD EPYC).", "r²SCAN+U single point, 5 runs (36 atoms, 64 k-points, spin-polarised): 14 to 22 s each on 16 vCPUs (AMD EPYC), summing to 88 s.", "Together these used 46 vCPU-minutes."]}}